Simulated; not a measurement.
{"formula": "Rb2KHfOF5", "space_group": "I4mm", "property": "spin–orbit splittings at the band edges", "method": {"name": "r²SCAN with spin–orbit coupling", "program": "dft", "known_error": "In our tests on 11 semiconductors with no atom heavier than tellurium, r²SCAN's split-off energies were typically 5% under the measured ones (in Carrier and Wei, arXiv:cond-mat/0403409), while its gaps are usually too narrow, and its spin splittings have had only one test against measurement (Sakano et al., arXiv:1205.3005)."}, "notes": ["The bands, and so the gap, were made self-consistent with spin–orbit coupling, with no atom moved.", "The remaining notes are on the crystal's structure and ground state.", "The gap of a halide in r²SCAN is typically 25 to 35% too narrow, by our tests."], "values": {"r²SCAN_gap_without_the_coupling_eV": 5.11, "r²SCAN_gap_with_the_coupling_eV": 5.08, "valence_top_at": "Γ", "conduction_bottom_at": "Γ", "valence_spin_splitting_meV": 0, "valence_spin_splitting_coefficient_α_eV_Å": "under 0.05", "conduction_spin_splitting_meV": 0, "conduction_spin_splitting_coefficient_α_eV_Å": "under 0.05"}, "structure": {"cell": {"a": 6.41, "c": 9.229}, "sites": [["Rb", "4b", 0, 0.5, 0], ["K", "2a", 0, 0, 0.2353], ["Hf", "2a", 0, 0, 0.7519], ["O", "2a", 0, 0, 0.9542], ["F", "2a", 0, 0, 0.5143], ["F", "8c", 0.2231, 0.2231, 0.7237]], "relaxed_in": "r²SCAN", "starting_structure": "a calculated one from the Alexandria database"}, "ground_state": {"method": "r²SCAN", "program": "dft", "energy_above_hull_meV_per_atom": 38, "magnetic_order": "none"}, "notes_on_the_results": {"notes": ["Without the coupling, the valence edge at Γ has three levels within 103 meV. With it, the second pair of levels there lies 22 meV lower than the first, and the third 162 meV lower. The closest fit to one threefold level has a split-off energy of 110 meV. That doesn't count as a value, since the fit misses one of the levels by 13 meV.", "Without the coupling, the conduction edge isn't a threefold level that lies clear of the other bands, so it gets no split-off energy.", "Spins at the valence edge: the band's two branches lie within 1 meV of each other. Near Γ they have no splitting that is linear in k, or one with a coefficient under 0.05 eV Å.", "Spins at the conduction edge: the band's two branches lie within 1 meV of each other. Near Γ they have no splitting that is linear in k, or one with a coefficient under 0.05 eV Å."]}, "run_times": {"this_property": ["r²SCAN+SOC single point with band energies (10 atoms, 75 k-points, with a search for the band edges over many further k-points): 41 s on 16 vCPUs (Intel Xeon)."]}}